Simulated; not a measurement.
{"formula": "InP", "space_group": "F-43m", "property": "sound speeds, the Debye temperature, and rough estimates of the thermal conductivity", "method": {"name": "Christoffel's equation for sound, starting from the crystal as relaxed in vdW-DF2", "program": "VASP 6.6.1", "run_in": "vdW-DF2", "by_quantity": ["Debye temperature, longitudinal speed of sound, transverse speed of sound: vdW-DF2, from the elastic constants"], "in_general": "The elastic constants, from strained cells in the ground state's own method, give the speeds and the Debye temperature. Cahill's model gives the conductivity of a glass, and Slack's formula a rough one for the crystal, with no scattering calculated and the anharmonicity guessed from Poisson's ratio. In our test on 51 measured crystals, with r²SCAN's elastic constants, Slack's was typically off by a factor of 2.6, either way. The ground state's own program gives the stresses. Our own scripts fit the elastic constants to them, and apply the published formulas."}, "structure": {"cell": {"a": 6.108}, "sites": [["In", "4a", 0, 0, 0], ["P", "4c", 0.25, 0.25, 0.25]], "relaxed_in": "vdW-DF2", "starting_structure": "a measured one from the Crystallography Open Database"}, "values": {"longitudinal_sound_speed_of_a_polycrystal_in_km/s": 4.43, "shear_sound_speed_of_a_polycrystal_in_km/s": 2.53, "Debye_mean_of_the_sound_speeds_in_km/s": 2.79, "highest_sound_speed_in_any_direction_in_km/s": 4.72, "lowest_sound_speed_in_any_direction_in_km/s": 2.07, "acoustic_impedance_of_a_polycrystal_in_MRayl": 18.8, "Debye_temperature_from_the_elastic_constants_in_K": 272, "least_lattice_thermal_conductivity_at_300_K_by_Cahill's_model_in_W/(m_K)": 0.54, "lattice_thermal_conductivity_at_300_K_by_Slack's_formula_in_W/(m_K)": null}, "notes_on_the_results": {"notes": ["Sound, from the elastic constants by VASP's vdW-DF2: in a polycrystal 4.43 km/s lengthwise and 2.53 in shear, from a bulk modulus of 47.0 GPa, a shear modulus of 27.3 GPa and a density of 4.25 g/cm³. Its acoustic impedance is 18.8 MRayl.", "The three waves' speeds in km/s are 4.09, 2.90 and 2.90 along a. Over all directions they range from 2.07 to 4.72.", "Debye temperature: 272 K, from a mean speed of 2.79 km/s, which is over the single crystal's directions and weights the slowest waves most.", "Cahill's model gives 0.54 W/(m K) at 300 K for the conductivity that its lattice would have as a glass, which is roughly the least that it could have.", "In vdW-DF2 it is a metal, whose electrons carry and scatter heat, so Slack's estimate is left out."]}, "run_times": {"this_calculation": ["The learned potential PET-OMat, finite-difference Hessian to precondition DFT's relaxation, 2 runs (2 atoms): 8 to 9 s each on 4 vCPUs (AMD EPYC).", "VASP, vdW-DF2 relaxation in a fixed cell for the elastic constants, 2 runs (2 atoms, 19×19×19 k-mesh, 3 steps): 3.8 to 8.2 min each on 16 vCPUs.", "Together these used 3.2 vCPU-hours."]}}